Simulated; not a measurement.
{"formula": "Fe6CoAl", "space_group": "P4/mmm", "property": "magnetic ground state among collinear orders", "method": {"name": "r²SCAN", "program": "dft", "known_error": "On metals of V to Ni other than oxides and halides in our tests, it told rightly whether a magnet has a net moment or is an antiferromagnet in 82 of 96, made strong magnets' net moments 14% too large on average, and gave moments to 13 of 22 that have no magnetic order. Its competing phases and elements may have used one too. Put on one zero, their energies agreed within 0.13 meV per atom in nine of ten, but about one magnetic run in fifty ended in another state."}, "notes": ["The moments are spins alone, and a site's is that within a sphere whose radius is about 0.4 of its atom's shortest bond.", "A label such as Fe1 counts that element's sites, in the structure's order.", "Moments that are too large can reverse the polarisation's sign, as they do in iron.", "r²SCAN puts the magnetic metals Cr, Fe and Co too low in energy beside many of their compounds, so one that has been made can seem unstable, most of all where that element is among its competing phases.", "In our tests r²SCAN made most magnetic metals' net moments too large, a few by over half. A weak moment can be several times too large, and even a large one may not be real."], "caution": "Some of these results are doubtful; see the notes after them.", "values": {"magnetic_order": "ferromagnetic", "kind_of_order_is_decided_in_this_method": true, "net_moment_μB_per_formula_unit": 17.47, "magnetisation_T": 2.15, "site_moments_μB": {"Fe1": 2.67, "Fe2": 2.58, "Fe3": 2.81, "Co": 2.0, "Al": -0.13}, "spin_polarisation_at_fermi_level_percent": -22, "list_of_orders": [{"order": "parallel spins", "energy_meV_per_magnetic_atom": 0}, {"order": "spins opposed in none of the Fe2–Fe3 pairs at 2.45 Å and all of the Fe1–Fe3 pairs at 2.52 Å", "energy_meV_per_magnetic_atom": 219}, {"order": "spins opposed in all of the Fe2–Fe3 pairs at 2.45 Å and none of the Fe1–Fe3 pairs at 2.52 Å", "energy_meV_per_magnetic_atom": 220}]}, "structure": {"cell": {"a": 4.067, "c": 5.734}, "sites": [["Fe", "1a", 0, 0, 0], ["Fe", "1d", 0.5, 0.5, 0.5], ["Fe", "4i", 0, 0.5, 0.2605], ["Co", "1b", 0, 0, 0.5], ["Al", "1c", 0.5, 0.5, 0]], "relaxed_in": "r²SCAN", "starting_structure": "a calculated one from the Open Quantum Materials Database"}, "ground_state": {"method": "r²SCAN", "program": "dft", "energy_above_hull_meV_per_atom": 23}, "notes_on_the_results": {"notes": ["By their coarse meshes of k-points, the list's energies can be several meV off.", "The polarisation is averaged over about 0.1 eV, and is negative since it favours the minority spin.", "This is the lowest state found from 18 collinear starts. The list's distances and energies, per Fe or Co atom, are from rougher runs with fewer k-points, on the structure relaxed from parallel spins. With the two compared states relaxed and with the full k-points, the best other state lies 202 meV per Fe or Co atom higher. The list leaves out further states, from +274 up."]}}